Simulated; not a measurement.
{"material": "amorphous SiO₂/largely crystalline HfO₂ with an oxide layer of 50% Ca and 50% Ce, at 10.9×10¹⁴ cations/cm²", "family": "thinner and thicker dipole layers between amorphous silica and largely crystalline hafnia", "design": {"dopant": "Ca", "codopant": "Ce", "share": 50, "cations": 12}, "added_cations_1e14_per_cm2": {"Ca": 5.44, "Ce": 5.44}, "method": "Learned potentials made this structure. NEP89 quenched the two films, and PET-MAD relaxed them, and then, with every mass set to 25 u, melted the middle of the stack at 5000 K, held it at 3200 K for 4.5 ps, cooled it to 1400 K in 9 ps and then to 100 K, and relaxed it. r²SCAN at 500 eV (PAW, Γ point, dipole correction) then relaxed it for up to 12 steps, towards 0.12 eV/Å. Atoms tagged 0 stayed where the potentials put them, and those tagged 2 moved as one body. The undoped stacks' and crystalline oxides' values were calculated beforehand in the DFT code, with the same PAW files. A threshold shift is the vacuum step of a blank, which is the same stack with a layer of HfO₂, less this stack's. The blank's layer has as many cations as this one. What HSE06 adds to the blank is taken from a blank with eight. No cell was tested for whether bonds still join the silica to the hafnia.", "check_against_measurements": "At this dose the method failed its check. With La, Al and Y, mean shifts from the blank were 0.37 V off, where predicting no shift gives 0.29, though the three came out in the measured order. From the stack with no layer, which wasn't the check's zero, they were 0.20 V off. The measured values were interpolated or scaled from other doses, and the other elements and quantities are unchecked at this one. No measured shift was compared for Ca. No measured shift was compared for Ce.", "limits": "There is no silicon channel, gate metal or fixed charge, and the layer was put at the interface by hand. The potentials have no explicit long-range electrostatics. PET-MAD's energies favour large dipoles more than r²SCAN's do, so it probably exaggerates differences between layers. The slab's free faces can set its gap. The melt's height is fixed by an assumed volume for each oxide, which the added thickness mostly repeats.", "note": "This is one small glass. Its step scatters from glass to glass by 0.6 to 1.2 V, depending on the layer, so only the mean of many is a prediction. A state's shares are as the DFT code divides it among the atoms, and another division would give other shares.", "zero_of_the_shifts": "The blank only adds HfO₂ to HfO₂, which should shift nothing, yet its vacuum step lies 0.41 ± 0.05 V from that of the stack with no layer, for an unknown cause. So the zero of these shifts is unsure by about that much, and those from the blank were mostly more negative than the measured ones.", "threshold_shift_of_all_cells_V": {"mean": -0.842, "standard_error": 0.06, "cells": 122, "mean_from_the_stack_with_no_layer": -0.416}, "r2SCAN": {"vacuum_step_hafnia_less_silica_eV": -1.678, "slab_gap_eV": 0.892, "highest_filled_state_shares": {"O": 0.92, "Si": 0.05, "Hf": 0.0, "Ca": 0.01, "Ce": 0.02}, "lowest_empty_state_shares": {"O": 0.04, "Si": 0.0, "Hf": 0.0, "Ca": 0.0, "Ce": 0.95}, "threshold_shift_V": -0.206, "largest_force_left_eV_per_angstrom": 0.095, "dopants": {"Ca": {"effective_coordination_number": 4.66, "oxygen_bond_angstrom": 2.306, "share_of_its_oxygens_on_Si": 0.58, "share_of_its_oxygens_on_Hf": 0.46}, "Ce": {"effective_coordination_number": 4.88, "oxygen_bond_angstrom": 2.232, "share_of_its_oxygens_on_Si": 0.35, "share_of_its_oxygens_on_Hf": 0.58}}, "Si_O_Si_bridges": 39, "oxygens_on_one_Si": 18, "O_O_bonds": 0}, "structure_from_the_learned_potentials": {"cell_angstrom": [10.5, 10.5, 30.0], "elements": "O O O Si O O O Si Si Si O O O O Si O O O O O O O O O O Si Si O O O Si Si O Si O O Si O O O Si Si Si O Si O O Si O O O O O O O O Si O Si O O Si Si O Si O Si Si O Si O O O Hf O O Hf O O Hf O O O Hf O O Hf Hf Hf O O Hf Hf O O O Hf Hf O O O O O O O Hf O Hf Hf Hf O O O O O O O Hf O O Hf O O Hf O Hf O O O Hf Hf O Hf O O O O O O O O Hf Hf O O O Ca O Ca O Ce Ca O Ce O O O O Ce Ca O O O O O Ce O O Ca O Ce O Ce Ca", "tags": "100111011010110110000010100110101110001000001010011100100010110000110111221221111112122221112211212222122111121212221111221121111111212112222121111111111111111111111111111111", "positions_angstrom": [[9.324, 9.071, 11.588], [8.244, 7.063, 5.008], [1.873, 1.411, 6.827], [4.712, 5.488, 12.804], [2.801, 8.3, 12.657], [2.123, 6.517, 10.081], [1.326, 9.439, 7.096], [6.996, 5.848, 10.777], [9.613, 2.637, 9.408], [7.905, 9.722, 8.304], [6.777, 2.095, 11.985], [9.821, 8.393, 6.286], [7.822, 7.881, 15.499], [1.265, 0.246, 11.831], [4.308, 3.884, 6.217], [0.685, 6.825, 12.426], [5.741, 3.253, 9.824], [9.495, 9.501, 8.633], [7.973, 9.884, 5.093], [5.726, 4.216, 5.493], [7.394, 2.097, 5.36], [3.8, 10.243, 7.322], [8.237, 0.636, 15.941], [7.485, 3.846, 7.41], [7.274, 5.801, 9.158], [7.238, 3.66, 5.797], [0.405, 1.994, 6.577], [10.489, 2.28, 10.707], [7.605, 4.412, 11.271], [1.698, 5.361, 7.563], [7.735, 8.867, 11.249], [2.68, 9.256, 7.944], [3.226, 3.91, 10.261], [5.521, 2.335, 12.953], [8.112, 2.156, 9.765], [7.784, 0.582, 7.423], [1.443, 4.853, 6.033], [3.001, 4.612, 5.522], [4.992, 3.897, 13.143], [8.394, 4.509, 5.018], [8.338, 4.94, 8.268], [3.43, 1.327, 7.217], [1.965, 6.646, 8.502], [0.536, 7.417, 8.56], [0.905, 8.632, 16.23], [4.382, 4.26, 7.82], [9.494, 4.269, 9.226], [0.031, 8.687, 7.689], [7.431, 8.528, 7.265], [2.319, 9.561, 9.504], [4.277, 1.451, 12.557], [6.695, 9.304, 12.369], [0.649, 3.451, 5.94], [0.347, 5.81, 5.23], [7.252, 9.487, 9.768], [4.195, 2.248, 6.13], [9.213, 5.822, 5.545], [9.158, 5.789, 7.172], [7.051, 2.974, 10.674], [9.852, 1.128, 5.696], [5.496, 5.938, 11.436], [0.811, 5.916, 15.593], [8.248, 0.815, 5.869], [3.086, 7.684, 7.884], [8.273, 8.459, 5.85], [10.147, 2.132, 7.972], [2.154, 6.903, 13.11], [4.23, 3.378, 9.206], [3.798, 1.894, 8.689], [0.478, 1.632, 12.193], [9.967, 1.21, 13.419], [7.776, 7.164, 11.301], [9.222, 1.017, 22.716], [5.298, 9.854, 23.417], [8.858, 2.216, 19.942], [4.024, 2.711, 24.614], [5.498, 6.174, 23.104], [10.161, 5.575, 20.927], [9.557, 7.861, 22.252], [5.296, 2.431, 19.042], [1.7, 0.773, 15.481], [2.068, 6.231, 21.562], [1.144, 10.11, 21.077], [2.918, 7.737, 24.361], [6.096, 2.094, 17.014], [1.13, 4.387, 22.921], [5.392, 2.641, 23.074], [7.852, 0.974, 24.252], [0.46, 6.383, 22.904], [3.516, 2.775, 20.093], [8.977, 9.825, 20.774], [7.587, 0.864, 20.82], [2.678, 4.39, 24.224], [3.479, 9.692, 24.809], [8.968, 3.743, 22.381], [7.207, 6.976, 22.11], [0.059, 2.585, 23.181], [5.379, 9.523, 19.162], [6.097, 8.123, 23.906], [6.946, 5.962, 24.601], [3.884, 4.294, 22.578], [6.412, 4.36, 22.697], [1.994, 6.674, 14.726], [8.812, 9.495, 24.214], [1.223, 8.332, 23.451], [2.377, 4.174, 21.056], [1.322, 2.474, 21.339], [7.985, 7.957, 20.479], [8.641, 4.257, 20.341], [8.073, 7.596, 23.776], [4.622, 4.146, 17.997], [9.22, 2.644, 24.734], [4.255, 7.739, 18.888], [1.547, 2.72, 24.786], [1.648, 6.146, 24.665], [1.202, 0.728, 23.246], [6.441, 9.441, 21.037], [0.414, 6.247, 19.197], [3.083, 5.63, 12.625], [6.824, 8.068, 18.814], [10.309, 9.824, 22.652], [3.951, 7.764, 22.702], [4.696, 6.156, 20.938], [10.212, 0.529, 15.292], [6.235, 0.031, 24.992], [3.322, 0.244, 16.634], [7.587, 5.91, 19.947], [5.961, 2.35, 20.947], [7.591, 4.269, 16.175], [6.287, 0.551, 15.781], [2.563, 0.869, 20.428], [9.407, 7.592, 18.975], [7.984, 4.288, 24.099], [9.638, 4.566, 18.485], [6.515, 0.913, 22.687], [5.094, 6.212, 14.191], [3.43, 2.344, 16.408], [6.745, 2.727, 24.582], [9.376, 6.02, 24.112], [3.901, 0.915, 22.738], [4.103, 6.002, 24.623], [3.218, 7.697, 20.657], [2.777, 1.11, 24.385], [10.259, 2.203, 16.649], [6.035, 2.1, 14.476], [0.632, 7.053, 16.845], [1.469, 4.599, 11.153], [1.616, 1.057, 18.651], [4.528, 9.774, 12.596], [1.473, 4.566, 16.127], [5.601, 5.915, 19.04], [2.823, 2.192, 14.11], [2.505, 8.86, 16.495], [1.706, 3.029, 17.612], [1.339, 2.878, 12.725], [3.79, 9.656, 20.615], [1.572, 7.817, 19.5], [1.873, 4.755, 19.176], [5.556, 4.14, 15.928], [4.582, 7.773, 15.832], [7.005, 3.712, 18.949], [4.116, 0.694, 18.655], [4.422, 10.41, 14.922], [5.342, 9.703, 17.041], [5.915, 6.187, 16.847], [8.247, 6.621, 16.839], [0.252, 8.928, 14.749], [0.003, 9.705, 17.025], [9.237, 7.604, 13.552], [6.754, 0.694, 19.031], [8.401, 2.62, 17.568], [9.821, 5.915, 15.024], [1.049, 8.78, 11.022], [0.11, 9.642, 19.19]]}, "structure_after_r2SCAN": {"cell_angstrom": [10.5, 10.5, 30.0], "elements": "O O O Si O O O Si Si Si O O O O Si O O O O O O O O O O Si Si O O O Si Si O Si O O Si O O O Si Si Si O Si O O Si O O O O O O O O Si O Si O O Si Si O Si O Si Si O Si O O O Hf O O Hf O O Hf O O O Hf O O Hf Hf Hf O O Hf Hf O O O Hf Hf O O O O O O O Hf O Hf Hf Hf O O O O O O O Hf O O Hf O O Hf O Hf O O O Hf Hf O Hf O O O O O O O O Hf Hf O O O Ca O Ca O Ce Ca O Ce O O O O Ce Ca O O O O O Ce O O Ca O Ce O Ce Ca", "tags": "100111011010110110000010100110101110001000001010011100100010110000110111221221111112122221112211212222122111121212221111221121111111212112222121111111111111111111111111111111", "positions_angstrom": [[9.323, 9.036, 11.576], [8.244, 7.063, 5.008], [1.873, 1.411, 6.827], [4.693, 5.383, 12.737], [2.785, 8.223, 12.585], [2.138, 6.502, 10.074], [1.326, 9.439, 7.096], [6.997, 5.826, 10.771], [9.59, 2.631, 9.385], [7.905, 9.722, 8.304], [6.786, 2.034, 11.908], [9.821, 8.393, 6.286], [7.9, 7.758, 15.406], [1.3, 0.242, 11.815], [4.308, 3.884, 6.217], [0.677, 6.72, 12.35], [5.722, 3.284, 9.828], [9.495, 9.501, 8.633], [7.973, 9.884, 5.093], [5.726, 4.216, 5.493], [7.394, 2.097, 5.36], [3.8, 10.243, 7.322], [8.32, 0.523, 15.82], [7.485, 3.846, 7.41], [7.286, 5.805, 9.16], [7.238, 3.66, 5.797], [0.405, 1.994, 6.577], [10.456, 2.233, 10.674], [7.612, 4.39, 11.267], [1.698, 5.361, 7.563], [7.73, 8.858, 11.252], [2.68, 9.256, 7.944], [3.199, 3.9, 10.249], [5.518, 2.24, 12.857], [8.084, 2.165, 9.704], [7.784, 0.582, 7.423], [1.443, 4.853, 6.033], [3.001, 4.612, 5.522], [4.965, 3.791, 13.07], [8.394, 4.509, 5.018], [8.338, 4.94, 8.268], [3.43, 1.327, 7.217], [1.965, 6.646, 8.502], [0.536, 7.417, 8.56], [0.987, 8.481, 16.084], [4.382, 4.26, 7.82], [9.493, 4.269, 9.232], [0.031, 8.687, 7.689], [7.431, 8.528, 7.265], [2.329, 9.556, 9.503], [4.269, 1.373, 12.453], [6.693, 9.304, 12.371], [0.649, 3.451, 5.94], [0.347, 5.81, 5.23], [7.254, 9.475, 9.771], [4.195, 2.248, 6.13], [9.213, 5.822, 5.545], [9.158, 5.789, 7.172], [7.043, 2.969, 10.638], [9.852, 1.128, 5.696], [5.488, 5.882, 11.403], [0.86, 5.77, 15.491], [8.248, 0.815, 5.869], [3.086, 7.684, 7.884], [8.273, 8.459, 5.85], [10.147, 2.132, 7.972], [2.146, 6.818, 13.02], [4.215, 3.381, 9.199], [3.798, 1.894, 8.689], [0.46, 1.605, 12.15], [9.955, 1.144, 13.356], [7.751, 7.148, 11.318], [9.301, 0.895, 22.542], [5.377, 9.732, 23.242], [8.946, 2.121, 19.745], [4.104, 2.589, 24.44], [5.576, 6.052, 22.93], [10.216, 5.448, 20.777], [9.63, 7.742, 22.071], [5.384, 2.298, 18.868], [1.776, 0.667, 15.342], [2.11, 6.116, 21.341], [1.257, 9.968, 20.917], [2.997, 7.614, 24.186], [6.194, 1.964, 16.861], [1.209, 4.265, 22.747], [5.47, 2.519, 22.9], [7.931, 0.852, 24.078], [0.539, 6.261, 22.73], [3.61, 2.658, 19.918], [9.075, 9.711, 20.595], [7.686, 0.75, 20.659], [2.757, 4.268, 24.049], [3.558, 9.569, 24.635], [9.036, 3.603, 22.203], [7.278, 6.845, 21.932], [0.138, 2.463, 23.007], [5.488, 9.412, 19.0], [6.176, 8.0, 23.731], [7.025, 5.84, 24.427], [3.963, 4.172, 22.404], [6.491, 4.238, 22.523], [2.011, 6.58, 14.634], [8.891, 9.373, 24.04], [1.302, 8.21, 23.277], [2.474, 4.051, 20.89], [1.423, 2.35, 21.165], [8.07, 7.836, 20.321], [8.697, 4.152, 20.181], [8.152, 7.474, 23.601], [4.694, 4.013, 17.817], [9.3, 2.522, 24.559], [4.347, 7.638, 18.721], [1.626, 2.598, 24.612], [1.727, 6.023, 24.491], [1.281, 0.606, 23.071], [6.545, 9.317, 20.874], [0.521, 6.124, 19.077], [3.077, 5.549, 12.55], [6.926, 7.957, 18.633], [10.388, 9.702, 22.478], [4.03, 7.642, 22.528], [4.708, 6.007, 20.754], [10.285, 0.391, 15.185], [6.314, -0.091, 24.817], [3.409, 0.114, 16.456], [7.661, 5.806, 19.753], [6.078, 2.238, 20.769], [7.686, 4.15, 16.053], [6.381, 0.421, 15.622], [2.666, 0.74, 20.275], [9.493, 7.448, 18.809], [8.063, 4.166, 23.925], [9.701, 4.494, 18.324], [6.594, 0.791, 22.513], [5.097, 6.058, 14.143], [3.519, 2.227, 16.252], [6.824, 2.604, 24.408], [9.455, 5.898, 23.937], [3.98, 0.793, 22.564], [4.182, 5.88, 24.449], [3.295, 7.604, 20.479], [2.856, 0.988, 24.21], [10.362, 2.048, 16.552], [6.053, 2.001, 14.369], [0.703, 6.91, 16.738], [1.398, 4.564, 11.078], [1.717, 0.905, 18.496], [4.499, 9.705, 12.438], [1.543, 4.404, 15.956], [5.649, 5.791, 18.879], [2.817, 2.162, 13.988], [2.58, 8.738, 16.349], [1.811, 2.876, 17.473], [1.288, 2.877, 12.677], [3.908, 9.547, 20.463], [1.664, 7.715, 19.307], [1.946, 4.61, 18.994], [5.635, 4.022, 15.781], [4.704, 7.681, 15.727], [7.068, 3.616, 18.776], [4.206, 0.574, 18.487], [4.5, 10.264, 14.769], [5.45, 9.599, 16.889], [6.014, 6.056, 16.711], [8.336, 6.515, 16.786], [0.32, 8.792, 14.609], [0.078, 9.55, 16.878], [9.241, 7.457, 13.479], [6.853, 0.576, 18.876], [8.48, 2.52, 17.414], [9.857, 5.773, 14.955], [1.042, 8.767, 11.014], [0.206, 9.527, 19.032]]}, "run_times": ["melt and quench of 2 cells with the learned potential PET-MAD, 64 runs (174 atoms): 2,897 to 6,172 s each on 4 vCPUs (AMD EPYC, Intel Xeon).", "r²SCAN relaxation, 128 runs (174 atoms): 492 to 6,508 s each on 16 vCPUs (AMD EPYC, Intel Xeon).", "HSE06 single point, 3 runs (174 atoms): 1,021 to 1,399 s each on 16 vCPUs (Intel Xeon)."]}